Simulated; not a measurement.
{"formula": "SrTaSbO6", "space_group": "P-31c", "property": "orbital make-up of the electronic states", "method": {"name": "r²SCAN, with Löwdin's projections of the states", "program": "our DFT code", "known_error": "In our tests on 61 crystals, our DFT code and VASP agreed within 0.05 eV on a centre and 1 point on a share nine times in ten, but another choice of orbitals often changes a share by 10 to 60% of itself, and typically moves a centre by 0.1 eV, or by 0.3 for an early metal's d and 0.7 for a metal's p."}, "notes": ["Our DFT code projects the states on free atoms' orbitals, made orthogonal by Löwdin's method, and our own script averages over energy, so counts and shares are approximate.", "A shell's centre is the mean energy of the middle 80% of its filled states, over all its element's atoms, and its marks are the means around their 10% and 90% points. Its count includes its share of the bonds, so a formally empty shell has one too.", "What a shell has below the lowest energy that is counted, as in the 2s bands of N, O and F, is left out, so its count can be short.", "Energies are from the valence-band top, and states are counted down to −12 eV, or −17 for Sb 5s. A shell may have gaps between its marks, so its centre is a mean and needn't be a level. Weight in a distant band can pull a mark far out, and the centre too.", "The shares of the highest filled and the lowest empty state are means over any states that are degenerate with them. Those within 0.3 eV can differ, since a flatter band nearby can outweigh that state.", "The rest of the states lies in shells that aren't named, such as most elements' outer s, or in no orbital, as between the atoms. Most metals' empty p shells aren't projected on, so their neighbours' counts and shares take in part of that weight.", "The empty d shell of Sr is projected on for the shares, and not for the counts.", "The d shell of Sr is wide enough to take in part of the neighbours' states, so its weight in the filled states can be too high.", "These states are calculated without spin–orbit coupling, which would split Sb 5p and Ta 5d.", "The remaining notes are on the crystal's structure and ground state.", "In a wide-gap oxide of Ti, V, Nb, Ta, Mo or W, the gap in r²SCAN is typically 0 to 15% below the measured edge of absorption, by our tests."], "structure": {"cell": {"a": 5.327, "c": 10.643}, "sites": [["Sr", "2b", 0, 0, 0], ["Ta", "2c", "1/3", "2/3", 0.25], ["Sb", "2d", "2/3", "1/3", 0.25], ["O", "12i", -0.0009, 0.3812, 0.1468]], "relaxed_in": "r²SCAN", "starting_structure": "a calculated one from the Alexandria database"}, "values": {"filled_shells": {"Ta 5d": {"electrons_per_atom": 2.3, "centre_eV": -3.1, "lower_mark_eV": -4.7, "upper_mark_eV": -1.3}, "Sb 5s": {"electrons_per_atom": 0.7, "centre_eV": -7.09, "lower_mark_eV": -7.3, "upper_mark_eV": -5.4}, "Sb 5p": {"electrons_per_atom": 1.0, "centre_eV": -4.06, "lower_mark_eV": -4.5, "upper_mark_eV": -2.1}, "O 2p": {"electrons_per_atom": 5.0, "centre_eV": -1.72, "lower_mark_eV": -4.3, "upper_mark_eV": -0.3}}, "shares_within_0.3_eV_of_the_valence_band_top_percent": {"O 2p": 97, "Sr 4d": 1, "the rest": 2}, "shares_within_0.3_eV_of_the_conduction_band_bottom_percent": {"Ta 5d": 44, "Sb 5s": 23, "O 2p": 17, "Sr 4d": 1, "the rest": 14}, "shares_of_the_highest_filled_state_percent": {"O 2p": 97, "the rest": 2}, "shares_of_the_lowest_empty_state_percent": {"Ta 5d": 42, "Sb 5s": 24, "O 2p": 15, "Sr 4d": 1, "the rest": 18}}, "ground_state": {"method": "r²SCAN", "program": "our DFT code", "energy_above_hull_meV_per_atom": 54, "magnetic_order": "none"}, "run_times": {"this_property": ["Our DFT code, r²SCAN single point with density of states, 2 runs (18 atoms, 108 k-points, 864-point k-mesh for the density of states): 17 to 23 s each on 16 vCPUs (AMD EPYC).", "Of these, the runs added for the analysis of the shells (methods run: r²SCAN) used 6.1 vCPU-minutes.", "Of these, the runs added for the analysis of the band edges (methods run: r²SCAN) used 4.5 vCPU-minutes.", "A calculation may also rest on runs that weren't added for it."]}}